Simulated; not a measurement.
{"formula": "KAgPaTe3", "space_group": "Cmcm", "property": "relaxed structure and formation energy", "method": {"name": "r²SCAN+rVV10", "program": "dft", "known_error": "On compounds of Pa to Cm in our tests, with or without rVV10, it missed over 50 measured formation enthalpies by 0.07 to 0.08 eV per atom and 147 volumes by 2.2% on average. Its competing phases and elements may have used any of our builds. Put on one zero, their energies agreed within 0.13 meV per atom in nine of ten, but about one magnetic run in fifty ended in another state."}, "notes": ["A learned potential took the relaxation's first steps, and DFT finished it. No distortion of lower symmetry was looked for, except any that an order of spins or orbitals brings, so the crystal may be unstable against one.", "The values with spin–orbit coupling rest on a further run, with no atom moved and the spins started along c. All the others leave it out. With Pa to Cm we haven't tested the coupling's effect on the formation energy against measurement, and it can differ much between functionals and between programs.", "The hull is built from a list of measured and predicted phases of these elements, in the same method. Most of those were relaxed by a learned potential and then loosely by DFT, which in a few left the potential's cell as it was.", "In our tests the cohesive energies of 22 transition metals missed by 0.4 eV per atom on average, and a compound carries its elements' errors in proportion.", "In our tests the cohesive energies of Th to Cm missed by up to 1 eV per atom.", "A label such as Te1 counts that element's sites, in the structure's order.", "The formation energy is relative to bcc K, fcc Ag, tetragonal Pa and trigonal Te.", "Our list of phases has no other structure of this formula, so none was compared.", "Few compounds of Pa have been made, so a missing competing phase is likelier than usual.", "A partly filled 5f shell has several states in r²SCAN, and a calculation can end in one that is up to 0.1 eV per atom above the lowest, with another gap and another ranking of the magnetic orders.", "The moments on protactinium are the spins alone, without the orbital moment, which opposes the spin and is usually as large or larger. The real moments on protactinium, and their order, may be quite different, or they may vanish.", "Protactinium has no stable isotope, so this crystal is radioactive.", "Its gap is called direct or indirect in the zone of the magnetic cell, which is twice as large as the crystal's primitive cell and folds its bands.", "With moments on an open 5f shell, the gap in r²SCAN+rVV10 was typically one to two thirds of HSE06's in our tests, both without spin–orbit coupling, which may narrow them.", "With spin–orbit coupling a gap in r²SCAN+rVV10 is usually too narrow, so it needn't be nearer the real one than the gap without.", "r²SCAN+rVV10 can choose the wrong magnetic order, or give one to a crystal that really has none."], "caution": "Some of these results are doubtful; see the notes after them.", "structure": {"cell": {"a": 4.473, "b": 15.305, "c": 11.553}, "sites": [["K", "4c", 0, 0.2458, 0.25], ["Ag", "4c", 0, 0.5348, 0.25], ["Pa", "4a", 0, 0, 0], ["Te", "4c", 0, 0.9237, 0.25], ["Te", "8f", 0, 0.3641, 0.5505]], "relaxed_in": "r²SCAN+rVV10", "before_relaxation": {"source": "a calculated one from the Open Quantum Materials Database", "space_group": "Cmcm", "cell": {"a": 4.421, "b": 15.879, "c": 11.559}, "sites": [["K", "4c", 0, 0.2453, 0.25], ["Ag", "4c", 0, 0.5375, 0.25], ["Pa", "4a", 0, 0, 0], ["Te", "4c", 0, 0.9268, 0.25], ["Te", "8f", 0, 0.3672, 0.5473]]}}, "values": {"formation_energy_eV_per_atom": -0.979, "energy_above_hull_meV_per_atom": 0, "cohesive_energy_eV_per_atom": 4.06, "band_gap_eV": 0.8, "gap_is_direct": true, "least_direct_gap_eV": 0.8, "density_g_per_cm3": 6.39, "volume_Å3_per_atom": 32.96, "magnetic_order": "antiferromagnetic", "kind_of_order_is_decided_in_this_method": true, "net_moment_μB_per_formula_unit": 0.0, "formation_energy_with_spin_orbit_eV_per_atom": -0.973, "band_gap_with_spin_orbit_eV": 0.65, "dimensions_of_bonding": 3, "is_polar": false, "nearest_neighbours_Å": {"Ag–Te": 2.78, "Pa–Te": 3.11, "K–Te": 3.52}, "neighbours": {"K": "8 Te (2 at 3.52, 4 at 3.63 and 2 at 3.92 Å) and 2 Ag at 3.93 Å", "Ag": "4 Te (2 at 2.78 and 2 at 2.81 Å) [AgTe₄ tetrahedron, angles 105 to 112°]", "Pa": "6 Te (4 at 3.11 and 2 at 3.12 Å) [PaTe₆ octahedron, angles 86 to 94°]", "Te1": "2 Ag at 2.81 Å (105° apart), 2 Pa at 3.12 Å and 2 K at 3.52 Å", "Te2": "1 Ag at 2.78 Å, 2 Pa at 3.11 Å and 3 K (2 at 3.63 and 1 at 3.92 Å)"}, "shortest_distances_of_other_pairs_Å": {"Ag–Pa": 3.69}, "lowest_mixture_of_other_formulas": [{"formula": "K2Ag2PaTe4", "space_group": "C2/m", "share_of_atoms": 0.5, "formation_energy_eV_per_atom": -0.919, "structure_is_from": "Alexandria"}, {"formula": "KPa2Te5", "space_group": "I4/mcm", "share_of_atoms": 0.444, "formation_energy_eV_per_atom": -1.124, "structure_is_from": "Alexandria"}, {"formula": "Ag", "share_of_atoms": 0.056}], "energy_above_that_mixture_meV_per_atom": -20}, "notes_on_the_results": {"notes": ["Through its 4 Te, Ag shares edges with 4 Pa, and corners with 2 Ag (Ag–Te–Ag 105°). Through its 6 Te, Pa shares edges with 4 Ag and 2 Pa, and corners with 2 Pa (Pa–Te–Pa 136°). That count leaves out K.", "The relaxed crystal is itself among the listed phases, one from OQMD.", "Spin–orbit coupling changes the gap by at most a third, and on average narrows the direct gaps by under a third of the least one, so the bands are taken not to be inverted by it. Its band edges weren't searched for again with spin–orbit coupling, so its gap with that may be too wide."]}, "run_times": {"relaxation_and_ground_state": ["The learned potential PET-MAD, first guess at the structure, which DFT may not use (12 atoms): 13 s on 4 vCPUs (Intel Xeon).", "r²SCAN+rVV10 single point, 2 runs (12 atoms): 12 s (108 k-points, light settings) and 37 s (24 k-points, spin-polarised) on 4 vCPUs.", "r²SCAN+rVV10 single point, 14 runs (spin-polarised): from 14 s (12 atoms, 108 k-points, light settings) to 3.0 min (24 atoms, 90 k-points, light settings) on 16 vCPUs, summing to 13 min.", "r²SCAN+rVV10 relaxation, 2 runs (spin-polarised): 46 s (12 atoms, 120 k-points, 7 steps) and 66 s (24 atoms, 24 k-points, 5 steps) on 16 vCPUs (Intel Xeon).", "r²SCAN+rVV10 single point with band energies, 4 runs (24 atoms, spin-polarised): from 1.8 min (60 k-points, bands at 87 k-points) to 3.8 min (60 k-points, bands at 22 k-points) on 16 vCPUs, summing to 11 min.", "r²SCAN+rVV10+SOC single point with band energies (24 atoms, 20 k-points, bands at 15 k-points): 3.8 min on 16 vCPUs (Intel Xeon).", "Together these used 7.9 vCPU-hours."]}}